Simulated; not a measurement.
{"formula": "Ni9Zn2Ga", "space_group": "P4/mmm", "property": "Bader charges", "method": {"name": "r²SCAN, with Bader's analysis of the density", "program": "our DFT code", "known_error": "In our tests on over 100 crystals, our DFT code's and VASP's mean charges of an element differed by 0.01 e in the median, and by about 0.3 e at most, in perchlorates, where our DFT code's match a calculation with all the electrons."}, "notes": ["A Bader charge is not an oxidation state: in a salt it's usually smaller, and in an alloy it also counts how the atoms share the space.", "Our own script averages the atoms' charges, and gives any maximum of the density on a bond between two like atoms of a non-metal or metalloid to those atoms.", "Electrons between the atoms, as in an electride, count as an atom's unless the density has a maximum there.", "The remaining notes are on the crystal's structure and ground state.", "r²SCAN can give a metal moments that are too large, or that the real one lacks, and can choose the wrong order."], "structure": {"cell": {"a": 3.539, "c": 10.582}, "sites": [["Ni", "1a", 0, 0, 0], ["Ni", "2e", 0, 0.5, 0.5], ["Ni", "2g", 0, 0, 0.3333], ["Ni", "4i", 0, 0.5, 0.1666], ["Zn", "2h", 0.5, 0.5, 0.3337], ["Ga", "1c", 0.5, 0.5, 0]], "relaxed_in": "r²SCAN", "starting_structure": "a calculated one from the Alexandria database"}, "values": {"mean_charges_e": {"Ni": -0.12, "Zn": 0.32, "Ga": 0.46}, "mean_basin_volumes_Å3": {"Ni": 11.2, "Zn": 10.4, "Ga": 10.9}}, "ground_state": {"method": "r²SCAN", "program": "our DFT code", "energy_above_hull_meV_per_atom": 16, "magnetic_order": "ferromagnetic"}, "run_times": {"this_property": ["Our DFT code, r²SCAN single point with Bader charges (12 atoms, 726 k-points, spin-polarised): 61 s on 16 vCPUs (Intel Xeon)."]}}